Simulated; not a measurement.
{"film": "amorphous In–Ga–Zn oxide (In:Ga:Zn = 4:2:3)", "defect": "one added H", "method": "Plane-wave PAW DFT in VASP 6.6.1, with the potentials In_d, Ga_d_GW, Zn, O and H, at 450 eV, in a periodic amorphous cell of about 72 metal atoms, made self-consistent at the one k-point (¼, ¼, ¼). Each run begins with a rough one in PBEsol, which in a charged cell gives a BRMIX warning, as it starts from neutral atoms. Every run is a single point at a structure that r²SCAN relaxed in our DFT code, in a cell that a learned potential had quenched. A defect's structure is a minimum from a search about one site. It needn't be the lowest there, nor its charge the stable one. The cell has one defect for about 100 O, and a uniform background cancels any charge. Its O are matched to the perfect film's by the least movement, which also names any vacant site, and a distance from the defect is from the nearest of that site and its H. r²SCAN and LAK are meta-GGAs, and HSE06 is a screened hybrid. A shift is a core electron's binding energy, as XPS sees it, less its element's mean in the perfect cell. An initial-state shift has no hole, and is that of the depth of r²SCAN's 1s level, for the metals too. A shift with the hole comes from the cost in total energy of taking an electron from one atom's O 1s, In 3d, Ga 2p or Zn 2p shell and out of the cell, while the valence electrons relax, without spin, and the atoms and the other core electrons are held. That cost less the 1s level's depth is set against its mean over eight O, or two atoms of that metal, drawn at random from the perfect cell, and the difference is added to the initial-state shift. A defect's cell is aligned with the perfect one on the levels of the half of the atoms that lie furthest from the defect. The atoms described are any hydroxyl's O, the nearest metal to any H on metal and, where electrons are trapped, the nearby metal or pair of metals whose spheres gain most s electrons in r²SCAN. Beside an H, those must also match the metals that hold the electrons in our DFT code. If that leaves no O or no metal, the most changed one is added, which is that within 4 Å whose 1s level the defect moves most, up or down. In, Ga and Zn count as bonded to O within 2.65, 2.35 and 2.5 Å, and to H within 2.45, 2.2 and 2.25, and H to O within 1.3.", "film's_making": "The film is modelled by 6 cubic, periodic and stoichiometric cells of 168 atoms, with no surface and no hydrogen of their own. A learned potential cooled each from a melt, at 10 K/ps from 1,900 to 700 K, at no pressure. 2 more of this film's cells were dropped for beginning to crystallise. r²SCAN relaxed the cells to zero pressure, though a cube keeps a shear stress of about 1 GPa, and aged them: it put a vacancy (neutral, and +2) or a proton at each O, or a hydride beside each metal atom, relaxed, undid that and relaxed again, and kept any form that was over 0.04 eV lower with no O–O or metal–metal bond. A wider search can still find lower ones. A sputtered or ALD film isn't made so, and its structure may differ.", "known_errors": "An initial-state shift can have the wrong sign beside a defect: in our first 450 or so defects, r²SCAN's hole added 0.4 to 1.0 eV at a hydroxyl, and took 0.3 to 1.0 eV from a metal with trapped electrons, 0.2 ± 0.1 from a hydride's metal and 0.1 ± 0.2 from an O beside a vacancy. Beside a charged defect that was alone, with no free carriers, the shifts would be roughly 0.2 eV higher for each positive charge and lower for each negative one, which can be 100% of them, and that isn't added. The few drawn atoms leave the zero of the shifts with a hole unsure by about 0.04 eV, or 8% of a shift of 0.5 eV. In five defects' cells, a cutoff of 600 eV or four k-points moved r²SCAN's shifts by at most 0.01 eV, or 2% of their mean size. Between gases, such shifts were within about 5% of those of PySCF with all electrons, though each metal had only two or three gases. No larger cell was tried, and no second code has repeated a film.", "lab_check": "Against hydroxyls' measured O 1s shifts in eight crystalline hydroxides and oxyhydroxides, r²SCAN's were 14% (0.16 eV) off on average, mostly too small, which passes our bar of 25%. LAK's and HSE06's were 12% off. In amorphous InGaZnO₄, ZnGa₂O₄ and ZnAl₂O₄, seven separations of O 1s from a metal's line, less the same in that metal's own oxide, were 92% (0.23 eV) off in r²SCAN, which misses that bar, though the sources themselves scatter by 0.1 to 0.3 eV. The shifts of metal–metal bonds in GaSe and InSe had the right sign and were 33% too small, but are too few for a test. No shift at a vacancy or a hydride was checked.", "series": "XPS shifts: added H atoms in amorphous In–Ga–Zn oxide (In:Ga:Zn = 4:2:3)", "cell": {"name": "cell 1, site 121", "atoms_with_no_defect": "In32 Ga16 Zn24 O96", "side_Å": 12.83, "film's_density_g/cm³": 6.04}, "charge": "−1", "hydrogen_is": "a hydroxyl", "atoms_within_4_Å_of_the_defect_or_described_below,_by_their_numbers_in_this_cell,_xyz_in_Å": "H 168: 0.00 0.00 0.00; O 126: 0.70 0.19 0.69; O 78: -1.39 -0.39 -0.84; Ga 46: -0.12 0.82 2.24; Zn 69: 2.46 0.88 0.14; Zn 71: -2.23 -1.43 0.74; In 3: -0.48 -1.05 -2.66; O 115: -1.71 -0.10 2.40; Ga 33: -2.59 1.02 -1.08; O 73: -0.80 -2.63 1.39; O 131: 1.37 -2.91 -0.15; O 104: 0.28 3.10 -1.07; O 157: -2.65 1.87 0.57; In 17: 1.39 -2.35 1.88; O 139: 1.70 -1.12 -2.63; Ga 36: -0.41 -3.42 -0.22; O 135: -0.37 2.61 2.39; O 151: 0.06 0.89 -3.53; O 113: 3.59 -0.79 -0.20; In 9: -0.99 3.57 0.59; O 144: 3.12 1.32 -1.65; O 121: 1.21 0.78 3.48; Zn 61: -0.33 2.66 -2.85; O 105: -2.18 2.22 -2.41; O 72: -0.82 -3.26 -2.05; Zn 54: 2.04 0.81 -3.33; In 12: 1.34 -1.53 4.59", "about_this_form": ["Its H is bonded as at charge +1, and metals nearby trap the two further electrons. Except in Ga-rich films with no In, such forms nearly always lie over their site's form at +1 in HSE06, even with the Fermi level at the conduction edge."], "atoms": [{"line": "O 1s of atom 126", "is": "a hydroxyl's O", "neighbours_(and_how_many_O_each_metal_has)": "Ga at 1.87 Å (4 O), Zn at 1.96 Å (4 O); H at 0.999 Å", "from_the_defect_Å": 1.0, "in_the_perfect_film": "Ga at 1.84 Å (4 O), Zn at 1.89 Å (4 O), In at 2.20 Å (6 O)", "moved_from_there_Å": 0.25, "initial-state_shift_in_r²SCAN_eV": 1.11, "of_which_the_change_from_the_perfect_film_eV": 1.53, "shift_with_the_hole_eV": {"r²SCAN": 1.86, "LAK": 1.99, "HSE06": 1.88}}, {"line": "In 3d of atom 17", "is": "a metal with a share of the trapped electrons", "neighbours": "O at 2.11, 2.19, 2.21 and 2.26 Å; nearest metal In at 2.83 Å", "from_the_defect_Å": 3.32, "in_the_perfect_film": "O at 2.11, 2.13, 2.20, 2.21, 2.30 and 2.33 Å; nearest metal Ga at 2.99 Å", "moved_from_there_Å": 0.75, "s_electrons_gained_in_r²SCAN": 0.13, "initial-state_shift_in_r²SCAN_eV": 0.15, "of_which_the_change_from_the_perfect_film_eV": 0.31, "shift_with_the_hole_eV": {"r²SCAN": -0.36, "LAK": -0.39, "HSE06": -0.38}}, {"line": "In 3d of atom 12", "is": "a metal with a share of the trapped electrons", "neighbours": "O at 2.10, 2.16, 2.20 and 2.56 Å; nearest metal In at 2.83 Å", "from_the_defect_Å": 5.02, "in_the_perfect_film": "O at 2.09, 2.12, 2.13, 2.14 and 2.29 Å; nearest metal Zn at 3.32 Å", "moved_from_there_Å": 0.21, "s_electrons_gained_in_r²SCAN": 0.13, "initial-state_shift_in_r²SCAN_eV": 0.31, "of_which_the_change_from_the_perfect_film_eV": 0.24, "shift_with_the_hole_eV": {"r²SCAN": -0.23, "LAK": -0.26, "HSE06": -0.23}}], "other_atoms_within_4_Å": {"columns": "the atom (and its neighbours), its distance from the defect in Å, its initial-state shift in r²SCAN, and the change in that from the perfect film, in eV", "rows": ["O 78 (InGaZn) 1.67 0.45 0.69", "Ga 46 (4 O) 2.39 0.23 0.10", "Zn 69 (4 O) 2.61 0.42 0.47", "Zn 71 (5 O) 2.75 0.10 0.32", "In 3 (6 O) 2.90 0.07 0.07", "O 115 (InGa2Zn) 2.95 0.64 0.21", "Ga 33 (4 O) 2.98 0.08 0.20", "O 73 (InGaZn2) 3.08 -0.05 0.08", "O 131 (In2Ga) 3.22 -0.40 0.22", "O 104 (InZn2, was InZn3) 3.29 -0.47 -0.77", "O 157 (In2Ga2, was In2Ga) 3.29 0.24 -0.05", "O 139 (In3Zn) 3.33 -0.49 0.00", "Ga 36 (4 O, was 5 O) 3.45 0.06 0.06", "O 135 (InGaZn2) 3.56 0.07 -0.39", "O 151 (In2Zn2) 3.64 -0.34 0.03", "O 113 (InGa2Zn, was InGa2) 3.68 0.04 0.44", "In 9 (6 O) 3.75 -0.10 -0.36", "O 144 (GaZn3) 3.77 0.28 0.16", "O 121 (InGa2Zn, was In2Ga2) 3.77 -0.05 -0.42", "Zn 61 (4 O) 3.91 -0.46 -0.26", "O 105 (Ga2Zn) 3.93 -0.19 -0.07", "O 72 (In3Ga) 3.94 0.65 0.16", "Zn 54 (5 O) 3.99 -0.24 0.03"]}, "initial-state_shifts_in_r²SCAN_of_the_cell's_95_O_other_than_a_hydroxyl's": {"mean_change_from_the_perfect_film_of_the_14_within_4_Å_eV": 0.02, "greatest_eV": {"here": 0.69, "at_the_same_sites_in_the_perfect_film": 0.69}, "number_over_+0.8_eV": {"here": 0, "at_the_same_sites_in_the_perfect_film": 0}}, "rough_addition_to_the_shifts_beside_the_defect_if_it_were_alone,_with_no_background_or_free_carriers,_as_a_point_charge_in_the_film's_calculated_static_permittivity_eV": -0.2, "mean_seconds_for_one_hole_on_16_vCPUs,_with_the_last_two_starting_from_r²SCAN's_orbitals": {"the start in PBEsol": 302, "r²SCAN": 518, "LAK": 616, "HSE06": 3295}, "run_times": ["r²SCAN ground state, with core levels and field gradients, in VASP, 2 runs (168 to 169 atoms): 403 to 425 s each on 16 vCPUs (AMD EPYC, Intel Xeon).", "single points with a core hole in r²SCAN, then LAK, then HSE06, in VASP, 3 runs (169 atoms): 3,765 to 5,902 s each on 16 vCPUs (AMD EPYC, Intel Xeon).", "LAK ground state, with core levels and field gradients, in VASP (169 atoms): 975 s on 16 vCPUs (AMD EPYC).", "HSE06 ground state, with core levels and field gradients, in VASP (169 atoms): 3,332 s on 16 vCPUs (Intel Xeon)."]}